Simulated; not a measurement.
{"subject": "A step of wet etching: the Si–N bond of Si(NH₂)₂(OH)–NHSiH₃, attacked in water by H₃PO₄, with 6 further water molecules", "context": "The cluster is a free molecule that stands for one site of silicon nitride, with no lattice to hold it. The etchant is met in hot phosphoric acid. Clusters and etchants are crossed systematically, so this needn't be a workable etch, and one step's rate isn't a film's etch rate.", "cluster_smiles": "N[Si:1](N)(O)[NH:2][SiH3]", "etchant_smiles": "[OH:3]P(O)(O)=O", "numbered_atoms": "1 is the centre, 2 leaves it, and 3 or an atom like it attacks. Protons on N, O, S and halogens are free to move, so the names are of the starting forms.", "total_charge": 0, "method": {"search": "A learned potential (OrbMol-v2), with a correction for the solvent that we fitted to DFT, searched at random for the complexes, intermediates and saddles, with protons passing directly or by way of the other molecules. It kept only paths on which the named etchant breaks the named bond, though a water may bind the centre too, and which leave the cluster's other bonds whole. So an attack by another of the molecules, on another bond or on a capping group may be faster. Most of that search ran on a quicker network that we taught to copy the potential, which then refined the lowest. All structures are closed shells, so no path by way of radicals, or of the solid's own electrons and holes, was searched.", "structures_and_vibrations": "B3LYP-D4 in PySCF, in a C-PCM continuum of water with SMD's radii (but at least 2 Å for metals), then converged the lowest candidates, followed each saddle downhill to both its ends by relaxations in short steps, and gave the vibrations, by differences of its forces. Its basis is def2-SVP on H to F, and def2-TZVP on heavier atoms without the main groups' f functions, with diffuse functions on N, chalcogens and halogens. Every structure, vibration and energy here is from DFT or beyond. ", "energies": "Final energies are single points by PySCF, in the def2-TZVPD basis with density fitting, in SMD's continuum of water at 25 °C, with SMD18's radii for Br and I and at least 2 Å for each metal. Elements past Kr have def2's scalar-relativistic core potentials, and there is no other relativity, no spin–orbit coupling and no counterpoise correction. The second continuum is C-PCM, with 1.2 times the van der Waals radii (1.32 Å for H, and at least 2.4 Å for metals) and no surface tensions. The values in a vacuum are on the same structures. There most ions with two or more negative charges don't bind their last electrons, which only the basis holds in. CCSD(T) is a composite estimate of its basis limit in a vacuum, with ωB97M-V's solvation energy added: Hartree–Fock in quadruple zeta, MP2's correlation extrapolated from triple and quadruple zeta (both by PySCF), and Psi4's DLPNO-CCSD(T) less its local MP2 in triple zeta, with its normal cut-offs, but for a tight one on pairs and looser ones on triples. The bases are jun-cc-pV(n+d)Z for H, B to F and Al to Cl, cc-pwCVnZ for the d block, and aug-cc-pwCVnZ less its highest diffuse shell for the heavier p block, with core potentials from Cu on. The d block's outer cores and the heavier p block's d shells are correlated, and other cores are frozen. On 14 small reactions of ours, the local approximation was 0.014 eV (0.6% of their mean size) from canonical CCSD(T) on average, and at most 0.04 eV (3%), and bound every complex a little too weakly.", "charges_and_bond_orders": "Charges, Wiberg's bond orders (both in intrinsic atomic orbitals) and frontier levels are ωB97M-V's in SMD. Atoms are numbered by their lines in that point's own structure, and angles are in degrees.", "free_energies": "A free energy adds to each method's energy the zero-point and thermal terms of a rigid rotor and harmonic oscillator, with Grimme's free-rotor entropy for soft modes, at 1 mol/L. Each state is the lowest arrangement that was found for it, with no symmetry number or entropy of conformers, so values are for one bond. Changes of conformer and of hydrogen bonds, the moves of protons away from an intermediate's centre or within the reactants' and products' complexes, and a metal's uptake of water are all taken to be fast.", "barriers_and_rates": "The barrier is the largest rise in free energy along the path, from the separate reactants, their complex, or any intermediate that is reached before that rise's top. B3LYP-D4, with estimated thermal terms, judges which minima off the path are so reached. But where such a minimum seemed deep enough to raise the barrier, and its way in lay within about 30 kJ/mol of that top, ωB97M-V at 25 °C settles it for all methods. Every method's barrier is along the path that is lowest by ωB97M-V, which needn't be its own lowest. Rates are Eyring's, with no tunnelling or recrossing. The continuum is that of pure water at 25 °C at every temperature, which is a rough stand-in for a hot or concentrated bath, and its own entropy is counted in the energy. Bringing molecules together costs a gas's entropy here, so a barrier from the separate reactants probably grows too fast with temperature, by roughly 15 kJ/mol in 100 K, and these rates give no reliable activation energy."}, "known_errors": "These calculations missed their check against measurements, in every method. On 31 measured rates of molecules in water, ωB97M-V's barriers are 13 kJ/mol (17%) off on average, which is over a hundredfold in rate. It orders 49 of 53 clearly different pairs of molecules' rates rightly, but its differences are about as far off as the measured ones are large. Against 19 etch rates of Si, Ge and their compounds, each taken as one site's barrier, it's 27 kJ/mol (30%) off, and orders only 16 of 21 clear pairs rightly, so it doesn't predict selectivities. Its 22 activation energies are 30 kJ/mol (51%) too low on average. No molecule tested an oxidation, fluoride's attack on Si, or any bond of Si or Ge but Si–O, and nothing tested HfO₂, ZrO₂, a low-k film or any III–V compound but AlN. For Si–N bonds, ωB97M-V's barriers are 38 kJ/mol (40%) too low on average against six etch rates of silicon nitride, and they wrongly make it faster than silica in dilute HF. In our own tests, three new searches in place of the one, with an earlier and less thorough way of following them up, moved 102 barriers by 4 kJ/mol (6%) on average, 13 of them by over 10, and by at most 26. Converging and vibrating the structures again in a triple-zeta basis on every atom moved 21 smaller cases' barriers by 1.2 kJ/mol (1.4%) on average, and by at most 4. The forces leave out the grid's response. Adding it, on a finer grid, moved 34 structures' free energies by 0.3 kJ/mol on average (0.4% of a typical barrier), and by at most 3.", "separate_reactants": {"about": "The zero of every level is the cluster alone at 1 mol/L, and the etchant together with its waters at 1 mol/L, each in the continuum.", "cluster": {"centre": "Si2", "centre's_charge": 1.8, "centre's_neighbours": [{"atoms": "Si2–N5", "group": "NH(Si), which leaves", "length_ang": 1.723, "bond_order": 0.75, "charge": -1.21, "hydrogen_bonds_accepted": 0}, {"atoms": "Si2–N1", "group": "NH₂", "length_ang": 1.705, "bond_order": 0.84, "charge": -1.05, "hydrogen_bonds_accepted": 0, "angle_from_the_leaving_atom": 107}, {"atoms": "Si2–N3", "group": "NH₂", "length_ang": 1.713, "bond_order": 0.81, "charge": -1.06, "hydrogen_bonds_accepted": 0, "angle_from_the_leaving_atom": 121}, {"atoms": "Si2–O4", "group": "OH", "length_ang": 1.667, "bond_order": 0.7, "charge": -0.92, "hydrogen_bonds_accepted": 0, "angle_from_the_leaving_atom": 100}], "highest_filled_eV": -9.376, "lowest_empty_eV": 0.776}, "etchant_with_its_waters": {"molecules": "H₃PO₄ + 6 H₂O", "highest_filled_eV": -11.023}}, "mechanism": "associative: the centre takes a new group, and the bond breaks afterwards", "lowest_path_found": [{"point": "the reactants' complex", "molecules": "Si₂H₁₀N₃O⁺ + H₂PO₄⁻ + 6 H₂O", "free_energy_at_25_C_kJ_per_mol": {"ωB97M-V": -14.5, "PBE0-D3(BJ)": -21.5, "r²SCAN-D4": -20.4, "LC-ωPBE-D3(BJ)": -17.2, "ωB97M-V in C-PCM": -6.9}, "energy_without_thermal_terms_by_ωB97M-V_kJ_per_mol": -83.5, "centre": "Si2", "centre's_charge": 1.83, "centre's_neighbours": [{"atoms": "Si2–N5", "group": "NH(Si), which leaves", "length_ang": 1.695, "bond_order": 0.82, "charge": -1.21, "hydrogen_bonds_accepted": 0}, {"atoms": "Si2–N1", "group": "NH₂", "length_ang": 1.692, "bond_order": 0.87, "charge": -1.05, "hydrogen_bonds_accepted": 0, "angle_from_the_leaving_atom": 110}, {"atoms": "Si2–N3", "group": "NH₃", "length_ang": 1.842, "bond_order": 0.54, "charge": -0.81, "hydrogen_bonds_accepted": 0, "angle_from_the_leaving_atom": 109}, {"atoms": "Si2–O4", "group": "OH", "length_ang": 1.62, "bond_order": 0.81, "charge": -0.93, "hydrogen_bonds_accepted": 0, "angle_from_the_leaving_atom": 112}]}, {"point": "saddle 1", "what": "Between the two ends of its descents, Si2–O10 forms.", "unstable_mode_per_cm": "96i", "that_mode_mostly_changes": ["Si2–O10"], "free_energy_at_25_C_kJ_per_mol": {"ωB97M-V": 13.8, "PBE0-D3(BJ)": 12.7, "r²SCAN-D4": 15.4, "LC-ωPBE-D3(BJ)": 12.4, "ωB97M-V in C-PCM": 23.8}, "energy_without_thermal_terms_by_ωB97M-V_kJ_per_mol": -70.1, "centre": "Si2", "centre's_charge": 1.8, "centre's_neighbours": [{"atoms": "Si2–N5", "group": "NH(Si), which leaves", "length_ang": 1.702, "bond_order": 0.82, "charge": -1.18, "hydrogen_bonds_accepted": 0}, {"atoms": "Si2–N1", "group": "NH₂", "length_ang": 1.725, "bond_order": 0.79, "charge": -1.0, "hydrogen_bonds_accepted": 1, "angle_from_the_leaving_atom": 127}, {"atoms": "Si2–N3", "group": "NH₃", "length_ang": 1.83, "bond_order": 0.56, "charge": -0.79, "hydrogen_bonds_accepted": 0, "angle_from_the_leaving_atom": 112}, {"atoms": "Si2–O4", "group": "OH", "length_ang": 1.675, "bond_order": 0.7, "charge": -0.93, "hydrogen_bonds_accepted": 0, "angle_from_the_leaving_atom": 100}, {"atoms": "Si2–O10", "group": "O(P)", "length_ang": 2.356, "bond_order": 0.18, "charge": -1.02, "hydrogen_bonds_accepted": 0, "angle_from_the_leaving_atom": 79}]}, {"point": "intermediate 1", "what": "an adduct", "molecules": "Si₂H₁₁PN₃O₅⁻ + H₃O⁺ + 5 H₂O", "free_energy_at_25_C_kJ_per_mol": {"ωB97M-V": -22.8, "PBE0-D3(BJ)": -30.5, "r²SCAN-D4": -34.1, "LC-ωPBE-D3(BJ)": -31.1, "ωB97M-V in C-PCM": -6.4}, "energy_without_thermal_terms_by_ωB97M-V_kJ_per_mol": -109.3, "centre": "Si2", "centre's_charge": 1.76, "centre's_neighbours": [{"atoms": "Si2–N5", "group": "NH(Si), which leaves", "length_ang": 1.73, "bond_order": 0.77, "charge": -1.18, "hydrogen_bonds_accepted": 0}, {"atoms": "Si2–N1", "group": "NH₂", "length_ang": 1.75, "bond_order": 0.74, "charge": -1.01, "hydrogen_bonds_accepted": 1, "angle_from_the_leaving_atom": 123}, {"atoms": "Si2–N3", "group": "NH₃", "length_ang": 2.003, "bond_order": 0.41, "charge": -0.76, "hydrogen_bonds_accepted": 0, "angle_from_the_leaving_atom": 90}, {"atoms": "Si2–O4", "group": "OH", "length_ang": 1.682, "bond_order": 0.69, "charge": -0.89, "hydrogen_bonds_accepted": 1, "angle_from_the_leaving_atom": 119}, {"atoms": "Si2–O11", "group": "O(P)", "length_ang": 1.796, "bond_order": 0.5, "charge": -0.98, "hydrogen_bonds_accepted": 0, "angle_from_the_leaving_atom": 90}]}, {"point": "saddle 2", "what": "Between the two ends of its descents, H29 moves from O17 to O14 and H34 moves from O14 to N3.", "unstable_mode_per_cm": "577i", "that_mode_mostly_changes": ["O17–H29", "O14–H29"], "free_energy_at_25_C_kJ_per_mol": {"ωB97M-V": -9.9, "PBE0-D3(BJ)": -15.7, "r²SCAN-D4": -22.6, "LC-ωPBE-D3(BJ)": -19.6, "ωB97M-V in C-PCM": 15.1}, "energy_without_thermal_terms_by_ωB97M-V_kJ_per_mol": -90.5, "centre": "Si2", "centre's_charge": 1.76, "centre's_neighbours": [{"atoms": "Si2–N5", "group": "NH(Si), which leaves", "length_ang": 1.749, "bond_order": 0.74, "charge": -1.16, "hydrogen_bonds_accepted": 1}, {"atoms": "Si2–N1", "group": "NH₃", "length_ang": 1.981, "bond_order": 0.43, "charge": -0.77, "hydrogen_bonds_accepted": 0, "angle_from_the_leaving_atom": 89}, {"atoms": "Si2–N3", "group": "NH₂", "length_ang": 1.77, "bond_order": 0.69, "charge": -0.95, "hydrogen_bonds_accepted": 1, "angle_from_the_leaving_atom": 123}, {"atoms": "Si2–O4", "group": "OH", "length_ang": 1.668, "bond_order": 0.73, "charge": -0.93, "hydrogen_bonds_accepted": 0, "angle_from_the_leaving_atom": 123}, {"atoms": "Si2–O7", "group": "O(P)", "length_ang": 1.778, "bond_order": 0.51, "charge": -0.99, "hydrogen_bonds_accepted": 0, "angle_from_the_leaving_atom": 87}], "other_changing_bonds": [{"atoms": "N3–H34", "length_ang": 1.525, "bond_order": 0.25}, {"atoms": "O14–H29", "length_ang": 1.16, "bond_order": 0.47}, {"atoms": "O14–H34", "length_ang": 1.072, "bond_order": 0.59}, {"atoms": "O17–H29", "length_ang": 1.267, "bond_order": 0.37}]}, {"point": "intermediate 2", "what": "an adduct", "molecules": "Si₂H₁₂PN₃O₅ + 6 H₂O", "free_energy_at_25_C_kJ_per_mol": {"ωB97M-V": -56.4, "PBE0-D3(BJ)": -59.2, "r²SCAN-D4": -62.7, "LC-ωPBE-D3(BJ)": -64.3, "ωB97M-V in C-PCM": -35.6}, "energy_without_thermal_terms_by_ωB97M-V_kJ_per_mol": -153.7, "centre": "Si2", "centre's_charge": 1.78, "centre's_neighbours": [{"atoms": "Si2–N5", "group": "NH(Si), which leaves", "length_ang": 1.737, "bond_order": 0.77, "charge": -1.17, "hydrogen_bonds_accepted": 1}, {"atoms": "Si2–N1", "group": "NH₃", "length_ang": 1.963, "bond_order": 0.46, "charge": -0.76, "hydrogen_bonds_accepted": 0, "angle_from_the_leaving_atom": 92}, {"atoms": "Si2–N3", "group": "NH₃", "length_ang": 1.956, "bond_order": 0.45, "charge": -0.76, "hydrogen_bonds_accepted": 0, "angle_from_the_leaving_atom": 92}, {"atoms": "Si2–O4", "group": "OH", "length_ang": 1.65, "bond_order": 0.76, "charge": -0.9, "hydrogen_bonds_accepted": 1, "angle_from_the_leaving_atom": 124}, {"atoms": "Si2–O7", "group": "O(P)", "length_ang": 1.67, "bond_order": 0.65, "charge": -0.99, "hydrogen_bonds_accepted": 0, "angle_from_the_leaving_atom": 116}]}, {"point": "saddle 3", "what": "Between the two ends of its descents, Si2–O17 forms.", "unstable_mode_per_cm": "106i", "that_mode_mostly_changes": ["Si2–O17"], "free_energy_at_25_C_kJ_per_mol": {"ωB97M-V": -15.7, "PBE0-D3(BJ)": -11.0, "r²SCAN-D4": -16.9, "LC-ωPBE-D3(BJ)": -20.3, "ωB97M-V in C-PCM": 2.9}, "energy_without_thermal_terms_by_ωB97M-V_kJ_per_mol": -103.6, "centre": "Si2", "centre's_charge": 1.8, "centre's_neighbours": [{"atoms": "Si2–N5", "group": "NH(Si), which leaves", "length_ang": 1.746, "bond_order": 0.73, "charge": -1.19, "hydrogen_bonds_accepted": 0}, {"atoms": "Si2–N1", "group": "NH₃", "length_ang": 1.941, "bond_order": 0.46, "charge": -0.76, "hydrogen_bonds_accepted": 0, "angle_from_the_leaving_atom": 91}, {"atoms": "Si2–N3", "group": "NH₃", "length_ang": 1.959, "bond_order": 0.45, "charge": -0.74, "hydrogen_bonds_accepted": 0, "angle_from_the_leaving_atom": 90}, {"atoms": "Si2–O4", "group": "OH", "length_ang": 1.664, "bond_order": 0.7, "charge": -0.92, "hydrogen_bonds_accepted": 0, "angle_from_the_leaving_atom": 104}, {"atoms": "Si2–O9", "group": "O(P)", "length_ang": 1.692, "bond_order": 0.64, "charge": -0.98, "hydrogen_bonds_accepted": 0, "angle_from_the_leaving_atom": 150}, {"atoms": "Si2–O17", "group": "OH₂", "length_ang": 2.748, "bond_order": 0.09, "charge": -0.8, "hydrogen_bonds_accepted": 0, "angle_from_the_leaving_atom": 75}]}, {"point": "intermediate 3", "what": "an adduct", "molecules": "Si₂H₁₄PN₃O₆ + 5 H₂O", "free_energy_at_25_C_kJ_per_mol": {"ωB97M-V": -40.8, "PBE0-D3(BJ)": -37.3, "r²SCAN-D4": -41.9, "LC-ωPBE-D3(BJ)": -48.6, "ωB97M-V in C-PCM": -21.9}, "energy_without_thermal_terms_by_ωB97M-V_kJ_per_mol": -132.9, "centre": "Si2", "centre's_charge": 1.75, "centre's_neighbours": [{"atoms": "Si2–N5", "group": "NH(Si), which leaves", "length_ang": 1.78, "bond_order": 0.66, "charge": -1.2, "hydrogen_bonds_accepted": 0}, {"atoms": "Si2–N1", "group": "NH₃", "length_ang": 1.956, "bond_order": 0.45, "charge": -0.75, "hydrogen_bonds_accepted": 0, "angle_from_the_leaving_atom": 94}, {"atoms": "Si2–N3", "group": "NH₃", "length_ang": 1.964, "bond_order": 0.45, "charge": -0.75, "hydrogen_bonds_accepted": 0, "angle_from_the_leaving_atom": 93}, {"atoms": "Si2–O4", "group": "OH", "length_ang": 1.714, "bond_order": 0.62, "charge": -0.93, "hydrogen_bonds_accepted": 0, "angle_from_the_leaving_atom": 92}, {"atoms": "Si2–O9", "group": "O(P)", "length_ang": 1.786, "bond_order": 0.52, "charge": -0.99, "hydrogen_bonds_accepted": 0, "angle_from_the_leaving_atom": 176}, {"atoms": "Si2–O17", "group": "OH₂", "length_ang": 1.897, "bond_order": 0.42, "charge": -0.71, "hydrogen_bonds_accepted": 0, "angle_from_the_leaving_atom": 88}]}, {"point": "saddle 4", "what": "Between the two ends of its descents, H30 moves from O17 to O7.", "unstable_mode_per_cm": "774i", "that_mode_mostly_changes": ["O7–H30", "O17–H30"], "free_energy_at_25_C_kJ_per_mol": {"ωB97M-V": -36.3, "PBE0-D3(BJ)": -36.0, "r²SCAN-D4": -43.0, "LC-ωPBE-D3(BJ)": -45.2, "ωB97M-V in C-PCM": -21.3}, "energy_without_thermal_terms_by_ωB97M-V_kJ_per_mol": -123.9, "centre": "Si2", "centre's_charge": 1.74, "centre's_neighbours": [{"atoms": "Si2–N5", "group": "NH(Si), which leaves", "length_ang": 1.811, "bond_order": 0.63, "charge": -1.15, "hydrogen_bonds_accepted": 1}, {"atoms": "Si2–N1", "group": "NH₃", "length_ang": 1.98, "bond_order": 0.45, "charge": -0.76, "hydrogen_bonds_accepted": 0, "angle_from_the_leaving_atom": 176}, {"atoms": "Si2–N3", "group": "NH₃", "length_ang": 1.938, "bond_order": 0.47, "charge": -0.76, "hydrogen_bonds_accepted": 0, "angle_from_the_leaving_atom": 93}, {"atoms": "Si2–O4", "group": "OH", "length_ang": 1.73, "bond_order": 0.6, "charge": -0.93, "hydrogen_bonds_accepted": 0, "angle_from_the_leaving_atom": 94}, {"atoms": "Si2–O9", "group": "O(P)", "length_ang": 1.79, "bond_order": 0.51, "charge": -0.99, "hydrogen_bonds_accepted": 0, "angle_from_the_leaving_atom": 91}, {"atoms": "Si2–O17", "group": "OH₂", "length_ang": 1.853, "bond_order": 0.47, "charge": -0.77, "hydrogen_bonds_accepted": 0, "angle_from_the_leaving_atom": 95}], "other_changing_bonds": [{"atoms": "O7–H30", "length_ang": 1.221, "bond_order": 0.41}, {"atoms": "O17–H30", "length_ang": 1.2, "bond_order": 0.42}]}, {"point": "intermediate 4", "what": "an adduct", "molecules": "Si₂H₁₄PN₃O₆ + 5 H₂O", "free_energy_at_25_C_kJ_per_mol": {"ωB97M-V": -40.0, "PBE0-D3(BJ)": -35.8, "r²SCAN-D4": -41.3, "LC-ωPBE-D3(BJ)": -45.8, "ωB97M-V in C-PCM": -28.2}, "energy_without_thermal_terms_by_ωB97M-V_kJ_per_mol": -134.2, "centre": "Si2", "centre's_charge": 1.74, "centre's_neighbours": [{"atoms": "Si2–N5", "group": "NH(Si), which leaves", "length_ang": 1.822, "bond_order": 0.62, "charge": -1.15, "hydrogen_bonds_accepted": 1}, {"atoms": "Si2–N1", "group": "NH₃", "length_ang": 1.98, "bond_order": 0.45, "charge": -0.75, "hydrogen_bonds_accepted": 0, "angle_from_the_leaving_atom": 175}, {"atoms": "Si2–N3", "group": "NH₃", "length_ang": 1.957, "bond_order": 0.46, "charge": -0.75, "hydrogen_bonds_accepted": 0, "angle_from_the_leaving_atom": 91}, {"atoms": "Si2–O4", "group": "OH", "length_ang": 1.739, "bond_order": 0.59, "charge": -0.94, "hydrogen_bonds_accepted": 0, "angle_from_the_leaving_atom": 94}, {"atoms": "Si2–O9", "group": "O(P)", "length_ang": 1.826, "bond_order": 0.47, "charge": -0.98, "hydrogen_bonds_accepted": 0, "angle_from_the_leaving_atom": 90}, {"atoms": "Si2–O17", "group": "OH", "length_ang": 1.778, "bond_order": 0.56, "charge": -0.88, "hydrogen_bonds_accepted": 1, "angle_from_the_leaving_atom": 97}]}, {"point": "saddle 5", "what": "Between the two ends of its descents, H28 moves from O14 to N5 and H39 moves from O11 to O14.", "unstable_mode_per_cm": "783i", "that_mode_mostly_changes": ["O11–H39", "O14–H39"], "free_energy_at_25_C_kJ_per_mol": {"ωB97M-V": -28.7, "PBE0-D3(BJ)": -31.7, "r²SCAN-D4": -41.0, "LC-ωPBE-D3(BJ)": -39.6, "ωB97M-V in C-PCM": -13.6}, "energy_without_thermal_terms_by_ωB97M-V_kJ_per_mol": -115.0, "centre": "Si2", "centre's_charge": 1.74, "centre's_neighbours": [{"atoms": "Si2–N5", "group": "NH(Si), which leaves", "length_ang": 1.857, "bond_order": 0.58, "charge": -1.1, "hydrogen_bonds_accepted": 1}, {"atoms": "Si2–N1", "group": "NH₃", "length_ang": 1.977, "bond_order": 0.45, "charge": -0.75, "hydrogen_bonds_accepted": 0, "angle_from_the_leaving_atom": 175}, {"atoms": "Si2–N3", "group": "NH₃", "length_ang": 1.954, "bond_order": 0.46, "charge": -0.75, "hydrogen_bonds_accepted": 0, "angle_from_the_leaving_atom": 90}, {"atoms": "Si2–O4", "group": "OH", "length_ang": 1.741, "bond_order": 0.59, "charge": -0.94, "hydrogen_bonds_accepted": 0, "angle_from_the_leaving_atom": 94}, {"atoms": "Si2–O9", "group": "O(P)", "length_ang": 1.802, "bond_order": 0.49, "charge": -0.99, "hydrogen_bonds_accepted": 0, "angle_from_the_leaving_atom": 90}, {"atoms": "Si2–O17", "group": "OH", "length_ang": 1.768, "bond_order": 0.57, "charge": -0.89, "hydrogen_bonds_accepted": 1, "angle_from_the_leaving_atom": 96}], "other_changing_bonds": [{"atoms": "N5–H28", "length_ang": 1.506, "bond_order": 0.26}, {"atoms": "O11–H39", "length_ang": 1.247, "bond_order": 0.39}, {"atoms": "O14–H28", "length_ang": 1.085, "bond_order": 0.58}, {"atoms": "O14–H39", "length_ang": 1.175, "bond_order": 0.45}]}, {"point": "intermediate 5", "what": "an adduct", "molecules": "Si₂H₁₄PN₃O₆ + 5 H₂O", "free_energy_at_25_C_kJ_per_mol": {"ωB97M-V": -73.5, "PBE0-D3(BJ)": -67.8, "r²SCAN-D4": -72.2, "LC-ωPBE-D3(BJ)": -81.7, "ωB97M-V in C-PCM": -56.6}, "energy_without_thermal_terms_by_ωB97M-V_kJ_per_mol": -172.6, "centre": "Si2", "centre's_charge": 1.76, "centre's_neighbours": [{"atoms": "Si2–N5", "group": "NH₂(Si), which leaves", "length_ang": 1.968, "bond_order": 0.46, "charge": -0.94, "hydrogen_bonds_accepted": 0}, {"atoms": "Si2–N1", "group": "NH₃", "length_ang": 1.962, "bond_order": 0.46, "charge": -0.76, "hydrogen_bonds_accepted": 0, "angle_from_the_leaving_atom": 88}, {"atoms": "Si2–N3", "group": "NH₃", "length_ang": 1.938, "bond_order": 0.47, "charge": -0.75, "hydrogen_bonds_accepted": 0, "angle_from_the_leaving_atom": 88}, {"atoms": "Si2–O4", "group": "OH", "length_ang": 1.73, "bond_order": 0.6, "charge": -0.92, "hydrogen_bonds_accepted": 0, "angle_from_the_leaving_atom": 89}, {"atoms": "Si2–O9", "group": "O(P)", "length_ang": 1.748, "bond_order": 0.54, "charge": -1.0, "hydrogen_bonds_accepted": 0, "angle_from_the_leaving_atom": 85}, {"atoms": "Si2–O17", "group": "OH", "length_ang": 1.74, "bond_order": 0.59, "charge": -0.9, "hydrogen_bonds_accepted": 1, "angle_from_the_leaving_atom": 176}]}, {"point": "saddle 6", "what": "Between the two ends of its descents, Si2–N5 breaks.", "unstable_mode_per_cm": "48i", "that_mode_mostly_changes": ["Si2–N5"], "free_energy_at_25_C_kJ_per_mol": {"ωB97M-V": -51.8, "PBE0-D3(BJ)": -46.0, "r²SCAN-D4": -53.0, "LC-ωPBE-D3(BJ)": -54.3, "ωB97M-V in C-PCM": -38.4}, "energy_without_thermal_terms_by_ωB97M-V_kJ_per_mol": -134.5, "centre": "Si2", "centre's_charge": 1.82, "centre's_neighbours": [{"atoms": "Si2–N5", "group": "NH₂(Si), which leaves", "length_ang": 3.024, "bond_order": 0.06, "charge": -1.02, "hydrogen_bonds_accepted": 0}, {"atoms": "Si2–N1", "group": "NH₃", "length_ang": 1.938, "bond_order": 0.48, "charge": -0.76, "hydrogen_bonds_accepted": 0, "angle_from_the_leaving_atom": 89}, {"atoms": "Si2–N3", "group": "NH₃", "length_ang": 1.924, "bond_order": 0.49, "charge": -0.76, "hydrogen_bonds_accepted": 0, "angle_from_the_leaving_atom": 81}, {"atoms": "Si2–O4", "group": "OH", "length_ang": 1.669, "bond_order": 0.73, "charge": -0.89, "hydrogen_bonds_accepted": 0, "angle_from_the_leaving_atom": 77}, {"atoms": "Si2–O9", "group": "O(P)", "length_ang": 1.686, "bond_order": 0.62, "charge": -0.99, "hydrogen_bonds_accepted": 0, "angle_from_the_leaving_atom": 176}, {"atoms": "Si2–O17", "group": "OH", "length_ang": 1.677, "bond_order": 0.7, "charge": -0.9, "hydrogen_bonds_accepted": 1, "angle_from_the_leaving_atom": 72}], "other_imaginary_modes_counted_as_real_per_cm": ["15i"]}, {"point": "the products' complex", "molecules": "SiH₉PN₂O₆ + SiH₅N + 5 H₂O", "free_energy_at_25_C_kJ_per_mol": {"ωB97M-V": -94.9, "PBE0-D3(BJ)": -94.3, "r²SCAN-D4": -100.7, "LC-ωPBE-D3(BJ)": -100.9, "ωB97M-V in C-PCM": -76.1}, "energy_without_thermal_terms_by_ωB97M-V_kJ_per_mol": -181.5, "centre": "Si2", "centre's_charge": 1.85, "centre's_neighbours": [{"atoms": "Si2–N5", "group": "NH₂(Si), which leaves", "length_ang": 4.341, "bond_order": 0, "charge": -1.0, "hydrogen_bonds_accepted": 1}, {"atoms": "Si2–N1", "group": "NH₃", "length_ang": 1.947, "bond_order": 0.47, "charge": -0.77, "hydrogen_bonds_accepted": 0}, {"atoms": "Si2–N3", "group": "NH₃", "length_ang": 1.916, "bond_order": 0.47, "charge": -0.77, "hydrogen_bonds_accepted": 0}, {"atoms": "Si2–O4", "group": "OH", "length_ang": 1.657, "bond_order": 0.74, "charge": -0.91, "hydrogen_bonds_accepted": 0}, {"atoms": "Si2–O9", "group": "O(P)", "length_ang": 1.665, "bond_order": 0.64, "charge": -0.99, "hydrogen_bonds_accepted": 0}, {"atoms": "Si2–O17", "group": "OH", "length_ang": 1.657, "bond_order": 0.74, "charge": -0.91, "hydrogen_bonds_accepted": 0}]}], "another_path": {"mechanism": "associative: the centre takes a new group, and the bond breaks afterwards", "points": ["the reactants' complex", "saddle 1", "intermediate 1", "saddle 2", "intermediate 2", {"point": "saddle 7", "what": "Between the two ends of its descents, H27 moves from O17 to N5, H29 moves from O11 to O14 and H35 moves from O14 to O17.", "unstable_mode_per_cm": "858i", "that_mode_mostly_changes": ["N5–H27", "O17–H27"], "free_energy_at_25_C_kJ_per_mol": {"ωB97M-V": 8.9, "PBE0-D3(BJ)": -6.0, "r²SCAN-D4": -12.3, "LC-ωPBE-D3(BJ)": -5.5, "ωB97M-V in C-PCM": 44.8}, "energy_without_thermal_terms_by_ωB97M-V_kJ_per_mol": -84.2, "centre": "Si2", "centre's_charge": 1.79, "centre's_neighbours": [{"atoms": "Si2–N5", "group": "NH(Si), which leaves", "length_ang": 1.798, "bond_order": 0.64, "charge": -1.07, "hydrogen_bonds_accepted": 1}, {"atoms": "Si2–N1", "group": "NH₃", "length_ang": 1.958, "bond_order": 0.47, "charge": -0.77, "hydrogen_bonds_accepted": 0, "angle_from_the_leaving_atom": 91}, {"atoms": "Si2–N3", "group": "NH₃", "length_ang": 1.943, "bond_order": 0.47, "charge": -0.76, "hydrogen_bonds_accepted": 0, "angle_from_the_leaving_atom": 92}, {"atoms": "Si2–O4", "group": "OH", "length_ang": 1.648, "bond_order": 0.76, "charge": -0.89, "hydrogen_bonds_accepted": 1, "angle_from_the_leaving_atom": 118}, {"atoms": "Si2–O7", "group": "O(P)", "length_ang": 1.642, "bond_order": 0.73, "charge": -0.99, "hydrogen_bonds_accepted": 0, "angle_from_the_leaving_atom": 115}], "other_changing_bonds": [{"atoms": "N5–H27", "length_ang": 1.346, "bond_order": 0.38}, {"atoms": "O14–H35", "length_ang": 1.495, "bond_order": 0.21}, {"atoms": "O17–H27", "length_ang": 1.18, "bond_order": 0.46}, {"atoms": "O17–H35", "length_ang": 1.04, "bond_order": 0.63}]}, {"point": "intermediate 6", "what": "an adduct", "molecules": "Si₂H₁₂PN₃O₅ + 6 H₂O", "free_energy_at_25_C_kJ_per_mol": {"ωB97M-V": -12.1, "PBE0-D3(BJ)": -18.8, "r²SCAN-D4": -20.3, "LC-ωPBE-D3(BJ)": -24.1, "ωB97M-V in C-PCM": 14.5}, "energy_without_thermal_terms_by_ωB97M-V_kJ_per_mol": -107.4, "centre": "Si2", "centre's_charge": 1.82, "centre's_neighbours": [{"atoms": "Si2–N5", "group": "NH₂(Si), which leaves", "length_ang": 1.943, "bond_order": 0.47, "charge": -0.94, "hydrogen_bonds_accepted": 0}, {"atoms": "Si2–N1", "group": "NH₃", "length_ang": 1.91, "bond_order": 0.51, "charge": -0.79, "hydrogen_bonds_accepted": 0, "angle_from_the_leaving_atom": 178}, {"atoms": "Si2–N3", "group": "NH₃", "length_ang": 1.853, "bond_order": 0.56, "charge": -0.8, "hydrogen_bonds_accepted": 0, "angle_from_the_leaving_atom": 89}, {"atoms": "Si2–O4", "group": "OH", "length_ang": 1.648, "bond_order": 0.77, "charge": -0.88, "hydrogen_bonds_accepted": 0, "angle_from_the_leaving_atom": 87}, {"atoms": "Si2–O9", "group": "O(P)", "length_ang": 1.624, "bond_order": 0.73, "charge": -0.99, "hydrogen_bonds_accepted": 0, "angle_from_the_leaving_atom": 89}]}, {"point": "saddle 8", "what": "Between the two ends of its descents, H21 moves from N3 to O17 and H41 moves from O17 to O7.", "unstable_mode_per_cm": "879i", "that_mode_mostly_changes": ["N3–H21", "O17–H21"], "free_energy_at_25_C_kJ_per_mol": {"ωB97M-V": -9.8, "PBE0-D3(BJ)": -21.3, "r²SCAN-D4": -25.1, "LC-ωPBE-D3(BJ)": -25.4, "ωB97M-V in C-PCM": 14.9}, "energy_without_thermal_terms_by_ωB97M-V_kJ_per_mol": -87.3, "centre": "Si2", "centre's_charge": 1.81, "centre's_neighbours": [{"atoms": "Si2–N5", "group": "NH₂(Si), which leaves", "length_ang": 1.964, "bond_order": 0.45, "charge": -0.93, "hydrogen_bonds_accepted": 0}, {"atoms": "Si2–N1", "group": "NH₃", "length_ang": 1.916, "bond_order": 0.5, "charge": -0.78, "hydrogen_bonds_accepted": 0, "angle_from_the_leaving_atom": 178}, {"atoms": "Si2–N3", "group": "NH₂", "length_ang": 1.79, "bond_order": 0.66, "charge": -0.91, "hydrogen_bonds_accepted": 1, "angle_from_the_leaving_atom": 90}, {"atoms": "Si2–O4", "group": "OH", "length_ang": 1.654, "bond_order": 0.75, "charge": -0.88, "hydrogen_bonds_accepted": 0, "angle_from_the_leaving_atom": 87}, {"atoms": "Si2–O9", "group": "O(P)", "length_ang": 1.651, "bond_order": 0.69, "charge": -1.0, "hydrogen_bonds_accepted": 0, "angle_from_the_leaving_atom": 90}], "other_changing_bonds": [{"atoms": "N3–H21", "length_ang": 1.333, "bond_order": 0.4}, {"atoms": "O7–H41", "length_ang": 1.57, "bond_order": 0.17}, {"atoms": "O17–H21", "length_ang": 1.193, "bond_order": 0.45}, {"atoms": "O17–H41", "length_ang": 1.023, "bond_order": 0.67}], "other_imaginary_modes_counted_as_real_per_cm": ["46i"]}, {"point": "intermediate 7", "what": "an adduct", "molecules": "Si₂H₁₂PN₃O₅ + 6 H₂O", "free_energy_at_25_C_kJ_per_mol": {"ωB97M-V": -43.7, "PBE0-D3(BJ)": -45.2, "r²SCAN-D4": -47.6, "LC-ωPBE-D3(BJ)": -48.0, "ωB97M-V in C-PCM": -31.7}, "energy_without_thermal_terms_by_ωB97M-V_kJ_per_mol": -137.1, "centre": "Si2", "centre's_charge": 1.78, "centre's_neighbours": [{"atoms": "Si2–N5", "group": "NH₂(Si), which leaves", "length_ang": 1.957, "bond_order": 0.46, "charge": -0.94, "hydrogen_bonds_accepted": 0}, {"atoms": "Si2–N1", "group": "NH₂", "length_ang": 1.73, "bond_order": 0.79, "charge": -1.01, "hydrogen_bonds_accepted": 1, "angle_from_the_leaving_atom": 91}, {"atoms": "Si2–N3", "group": "NH₃", "length_ang": 1.962, "bond_order": 0.45, "charge": -0.77, "hydrogen_bonds_accepted": 0, "angle_from_the_leaving_atom": 179}, {"atoms": "Si2–O4", "group": "OH", "length_ang": 1.647, "bond_order": 0.76, "charge": -0.91, "hydrogen_bonds_accepted": 0, "angle_from_the_leaving_atom": 88}, {"atoms": "Si2–O7", "group": "O(P)", "length_ang": 1.677, "bond_order": 0.64, "charge": -0.99, "hydrogen_bonds_accepted": 0, "angle_from_the_leaving_atom": 91}]}, {"point": "held point 1", "what": "No lower saddle was found for this part, in which Si2–N5 breaks. In its place this is the structure relaxed with Si2–N5 held apart, from which DFT falls to the bonded side when it's let go.", "force_left_on_that_bond_eV_per_ang": 0.08, "free_energy_at_25_C_kJ_per_mol": {"ωB97M-V": -29.5, "PBE0-D3(BJ)": -25.5, "r²SCAN-D4": -30.7, "LC-ωPBE-D3(BJ)": -31.0, "ωB97M-V in C-PCM": -10.7}, "energy_without_thermal_terms_by_ωB97M-V_kJ_per_mol": -95.5, "centre": "Si2", "centre's_charge": 1.86, "centre's_neighbours": [{"atoms": "Si2–N5", "group": "NH₂(Si), which leaves", "length_ang": 3.417, "bond_order": 0, "charge": -1.03, "hydrogen_bonds_accepted": 0}, {"atoms": "Si2–N1", "group": "NH₂", "length_ang": 1.675, "bond_order": 0.9, "charge": -1.04, "hydrogen_bonds_accepted": 0, "angle_from_the_leaving_atom": 76}, {"atoms": "Si2–N3", "group": "NH₃", "length_ang": 1.826, "bond_order": 0.56, "charge": -0.79, "hydrogen_bonds_accepted": 0, "angle_from_the_leaving_atom": 178}, {"atoms": "Si2–O4", "group": "OH", "length_ang": 1.61, "bond_order": 0.84, "charge": -0.91, "hydrogen_bonds_accepted": 0, "angle_from_the_leaving_atom": 74}, {"atoms": "Si2–O7", "group": "O(P)", "length_ang": 1.647, "bond_order": 0.69, "charge": -0.98, "hydrogen_bonds_accepted": 1, "angle_from_the_leaving_atom": 78}]}, "the products' complex"]}, "other_minima": [{"point": "intermediate 8", "what": "an adduct", "molecules": "Si₂H₁₂PN₃O₅ + 6 H₂O", "free_energy_at_25_C_kJ_per_mol": {"ωB97M-V": -56.3, "PBE0-D3(BJ)": -53.2, "r²SCAN-D4": -53.9, "LC-ωPBE-D3(BJ)": -67.4, "ωB97M-V in C-PCM": -30.9}, "energy_without_thermal_terms_by_ωB97M-V_kJ_per_mol": -151.6, "centre": "Si2", "centre's_charge": 1.75, "centre's_neighbours": [{"atoms": "Si2–N5", "group": "NH₂(Si), which leaves", "length_ang": 1.918, "bond_order": 0.49, "charge": -0.95, "hydrogen_bonds_accepted": 0}, {"atoms": "Si2–N1", "group": "NH₃", "length_ang": 1.932, "bond_order": 0.48, "charge": -0.75, "hydrogen_bonds_accepted": 0, "angle_from_the_leaving_atom": 89}, {"atoms": "Si2–N3", "group": "NH₃", "length_ang": 1.958, "bond_order": 0.47, "charge": -0.75, "hydrogen_bonds_accepted": 0, "angle_from_the_leaving_atom": 88}, {"atoms": "Si2–O4", "group": "OH", "length_ang": 1.7, "bond_order": 0.64, "charge": -0.92, "hydrogen_bonds_accepted": 0, "angle_from_the_leaving_atom": 95}, {"atoms": "Si2–O9", "group": "O(P)", "length_ang": 1.808, "bond_order": 0.5, "charge": -0.99, "hydrogen_bonds_accepted": 1, "angle_from_the_leaving_atom": 89}, {"atoms": "Si2–O10", "group": "O(P)", "length_ang": 1.799, "bond_order": 0.52, "charge": -1.03, "hydrogen_bonds_accepted": 0, "angle_from_the_leaving_atom": 167}]}], "ways_into_side_wells": [{"from": "intermediate 2", "to": "an adduct", "point": "saddle 9", "what": "Between the two ends of its descents, Si2–O9 forms.", "unstable_mode_per_cm": "139i", "that_mode_mostly_changes": ["Si2–O9"], "free_energy_at_25_C_kJ_per_mol": {"ωB97M-V": -15.3, "PBE0-D3(BJ)": -13.2, "r²SCAN-D4": -15.4, "LC-ωPBE-D3(BJ)": -22.6, "ωB97M-V in C-PCM": 10.4}, "energy_without_thermal_terms_by_ωB97M-V_kJ_per_mol": -99.9, "centre": "Si2", "centre's_charge": 1.77, "centre's_neighbours": [{"atoms": "Si2–N5", "group": "NH(Si), which leaves", "length_ang": 1.768, "bond_order": 0.7, "charge": -1.17, "hydrogen_bonds_accepted": 1}, {"atoms": "Si2–N1", "group": "NH₃", "length_ang": 1.945, "bond_order": 0.46, "charge": -0.74, "hydrogen_bonds_accepted": 0, "angle_from_the_leaving_atom": 90}, {"atoms": "Si2–N3", "group": "NH₃", "length_ang": 1.958, "bond_order": 0.46, "charge": -0.75, "hydrogen_bonds_accepted": 0, "angle_from_the_leaving_atom": 91}, {"atoms": "Si2–O4", "group": "OH", "length_ang": 1.67, "bond_order": 0.69, "charge": -0.92, "hydrogen_bonds_accepted": 0, "angle_from_the_leaving_atom": 102}, {"atoms": "Si2–O9", "group": "O(P)", "length_ang": 2.352, "bond_order": 0.19, "charge": -1.0, "hydrogen_bonds_accepted": 2, "angle_from_the_leaving_atom": 89}, {"atoms": "Si2–O10", "group": "O(P)", "length_ang": 1.75, "bond_order": 0.57, "charge": -0.99, "hydrogen_bonds_accepted": 0, "angle_from_the_leaving_atom": 157}]}, {"from": "an adduct", "to": "intermediate 8", "point": "saddle 10", "what": "Between the two ends of its descents, H28 moves from O13 to N5 and H40 moves from O15 to O13.", "unstable_mode_per_cm": "522i", "that_mode_mostly_changes": ["O15–H40", "O13–H40"], "free_energy_at_25_C_kJ_per_mol": {"ωB97M-V": -0.8, "PBE0-D3(BJ)": -6.8, "r²SCAN-D4": -12.3, "LC-ωPBE-D3(BJ)": -15.4, "ωB97M-V in C-PCM": 41.7}, "energy_without_thermal_terms_by_ωB97M-V_kJ_per_mol": -88.3, "centre": "Si2", "centre's_charge": 1.74, "centre's_neighbours": [{"atoms": "Si2–N5", "group": "NH(Si), which leaves", "length_ang": 1.815, "bond_order": 0.62, "charge": -1.13, "hydrogen_bonds_accepted": 1}, {"atoms": "Si2–N1", "group": "NH₃", "length_ang": 1.967, "bond_order": 0.45, "charge": -0.74, "hydrogen_bonds_accepted": 0, "angle_from_the_leaving_atom": 91}, {"atoms": "Si2–N3", "group": "NH₃", "length_ang": 1.97, "bond_order": 0.45, "charge": -0.74, "hydrogen_bonds_accepted": 0, "angle_from_the_leaving_atom": 92}, {"atoms": "Si2–O4", "group": "OH", "length_ang": 1.708, "bond_order": 0.63, "charge": -0.93, "hydrogen_bonds_accepted": 0, "angle_from_the_leaving_atom": 96}, {"atoms": "Si2–O9", "group": "O(P)", "length_ang": 1.859, "bond_order": 0.46, "charge": -0.96, "hydrogen_bonds_accepted": 2, "angle_from_the_leaving_atom": 93}, {"atoms": "Si2–O10", "group": "O(P)", "length_ang": 1.817, "bond_order": 0.5, "charge": -1.03, "hydrogen_bonds_accepted": 0, "angle_from_the_leaving_atom": 170}], "other_changing_bonds": [{"atoms": "N5–H28", "length_ang": 1.572, "bond_order": 0.22}, {"atoms": "O13–H28", "length_ang": 1.061, "bond_order": 0.61}, {"atoms": "O13–H40", "length_ang": 1.161, "bond_order": 0.47}, {"atoms": "O15–H40", "length_ang": 1.263, "bond_order": 0.37}]}], "net_reaction": {"about": "That bond's reaction with the neutral reagent, between separate molecules in the continuum with no explicit water, each at 1 mol/L but for water, which is pure. The form of N[Si](N)(O)OP(=O)(O)O that is used has NH₃(Si) and O(P) in place of the named form's NH₂(Si) and OH(P), since none was found that is clearly lower by ωB97M-V. Against eight measured equilibria, ωB97M-V's net reactions are 28 kJ/mol (109%) too favourable for the four in which HF replaces a borate's OH, and 6 (47%) off on average for the rest.", "smiles": "N[Si](N)(O)N[SiH3] + O=P(O)(O)O >> N[SiH3] + N[Si](N)(O)OP(=O)(O)O", "free_energy_at_25_C_kJ_per_mol": {"ωB97M-V": -62.8, "PBE0-D3(BJ)": -65.2, "r²SCAN-D4": -69.1, "LC-ωPBE-D3(BJ)": -65.9, "CCSD(T)": -62.4, "ωB97M-V in C-PCM": -55.9}, "energy_without_thermal_terms_by_ωB97M-V_kJ_per_mol": -71.7}, "other_saddles_or_held_points": {"about": "These are the structures' own B3LYP-D4 energies, with no thermal terms, above the reactants' complex. None is on the paths above.", "list": [{"between": ["intermediate 6", "intermediate 5"], "is_a_saddle": true, "energy_kJ_per_mol": -2.4, "changing_bonds_ang": ["Si–O 2.82"]}, {"between": ["intermediate 8", "intermediate 6"], "is_a_saddle": true, "energy_kJ_per_mol": -0.7, "changing_bonds_ang": ["Si–O 2.54"]}, {"between": ["intermediate 7", "intermediate 1"], "is_a_saddle": true, "energy_kJ_per_mol": 22.7, "changing_bonds_ang": ["N–H 1.40", "O–H 1.41", "O–H 1.14", "O–H 1.07"]}]}, "starts_in_the_search": 9150, "doubts": ["Some of these results are doubtful; see the notes after them."], "series": ["Si–NHSiH₃, with NH₂ or OH on the centre, in which what changes is the number of OH groups on the centre", "Si(NH₂)₂(OH)–NHSiH₃ with each etchant"], "structures_ang": {"the separate cluster": ["N -0.468 0.579 2.081", "Si -0.015 0.574 0.437", "N 1.290 1.677 0.331", "O -1.118 1.071 -0.710", "N 0.180 -1.072 -0.034", "Si -0.251 -1.839 -1.521", "H -0.494 1.441 2.620", "H -1.112 -0.114 2.453", "H 1.650 1.953 -0.581", "H 2.042 1.643 1.017", "H -1.260 2.024 -0.802", "H 0.674 -1.667 0.631", "H -1.722 -1.955 -1.709", "H 0.326 -3.207 -1.509", "H 0.279 -1.109 -2.703"], "the reactants' complex": ["N -0.046 3.963 1.799", "Si -0.194 2.376 1.230", "N 1.240 2.199 0.088", "O 0.003 1.188 2.314", "N -1.631 2.210 0.348", "Si -2.380 3.302 -0.769", "O -0.430 -1.452 -0.232", "P 0.572 -2.068 0.730", "O 1.767 -2.714 -0.098", "O 1.105 -1.122 1.779", "O -0.057 -3.309 1.477", "O 0.617 0.340 -1.944", "O -1.386 -4.963 -0.059", "O 3.235 0.418 1.093", "O -1.686 -3.079 -2.003", "O -2.823 -0.511 0.648", "O 3.082 -0.830 -1.391", "H -0.842 4.423 2.238", "H 0.832 4.319 2.172", "H 0.993 1.592 -0.729", "H 2.066 1.745 0.532", "H 0.376 0.285 2.080", "H -2.106 1.300 0.454", "H -1.337 4.057 -1.508", "H -3.270 4.294 -0.108", "H -3.197 2.512 -1.724", "H -0.553 -3.970 0.890", "H 2.297 -2.039 -0.634", "H 1.551 3.099 -0.296", "H 0.062 0.510 -2.719", "H 0.135 -0.324 -1.384", "H -1.523 -4.395 -0.861", "H -0.836 -5.704 -0.359", "H 3.936 0.476 1.758", "H 2.549 -0.197 1.456", "H -1.120 -3.201 -2.780", "H -1.197 -2.440 -1.424", "H -3.466 -0.724 -0.045", "H -1.970 -0.897 0.329", "H 2.306 -0.353 -1.763", "H 3.320 -0.316 -0.587"], "saddle 1": ["N 0.050 2.207 -1.196", "Si 0.096 1.795 0.479", "N 0.912 0.182 0.764", "O 1.321 2.784 1.048", "N -1.097 2.124 1.648", "Si -2.675 1.481 1.960", "O -0.851 -1.992 -0.077", "P -1.836 -1.028 -0.695", "O -1.855 -1.156 -2.270", "O -1.655 0.408 -0.272", "O -3.296 -1.537 -0.279", "O 0.442 -1.362 -3.423", "O 1.516 -2.768 -1.302", "O 0.857 -0.474 3.549", "O 3.166 -0.506 -0.892", "O 1.887 0.905 -2.828", "O -0.927 -2.357 2.640", "H 0.292 3.179 -1.391", "H -0.798 1.954 -1.699", "H 1.828 0.090 0.284", "H 0.359 -0.644 0.478", "H 2.130 2.844 0.520", "H -0.791 2.817 2.332", "H -3.695 1.775 0.925", "H -2.703 0.037 2.288", "H -3.112 2.198 3.194", "H -4.013 -0.906 -0.464", "H -0.940 -1.196 -2.729", "H 1.078 0.054 1.785", "H 0.943 -0.517 -3.331", "H 0.888 -1.967 -2.781", "H 0.697 -2.535 -0.810", "H 2.161 -2.065 -1.073", "H 0.224 -1.193 3.297", "H 1.619 -0.933 3.933", "H 4.125 -0.401 -0.805", "H 2.892 0.044 -1.666", "H 1.253 1.412 -2.243", "H 2.239 1.544 -3.466", "H -0.920 -2.240 1.658", "H -1.809 -2.060 2.911"], "intermediate 1": ["N -0.081 2.479 0.511", "Si 0.580 1.510 -0.788", "N -0.365 2.687 -2.104", "O -0.393 0.289 -1.414", "N 2.094 1.855 -1.552", "Si 3.640 1.228 -1.106", "O 0.394 -1.828 0.087", "P 1.146 -0.938 1.068", "O 2.605 -1.557 1.338", "O 0.519 -0.784 2.428", "O 1.413 0.439 0.389", "O -1.067 -2.737 3.468", "O -3.064 0.413 -1.547", "O -2.007 -2.773 0.872", "O 1.773 -2.887 -2.029", "O -3.280 -0.574 0.833", "O -1.675 0.864 2.145", "H -0.469 3.396 0.296", "H 0.535 2.571 1.319", "H -0.027 3.654 -2.105", "H -0.261 2.336 -3.061", "H -2.071 0.375 -1.600", "H 2.110 2.505 -2.335", "H 3.739 -0.252 -1.204", "H 4.619 1.804 -2.068", "H 4.078 1.615 0.260", "H -0.224 -0.595 -1.013", "H -1.373 2.727 -1.925", "H 2.047 -3.775 -1.757", "H -1.649 -2.307 4.113", "H -0.459 -2.020 3.153", "H -3.266 -0.220 -0.124", "H -3.389 -0.152 -2.265", "H -1.127 -2.479 0.517", "H 3.109 -1.744 0.528", "H 1.282 -2.529 -1.252", "H -2.806 -1.500 0.824", "H -1.234 1.501 1.512", "H -2.640 0.051 1.382", "H -1.820 -2.891 1.835", "H -0.936 0.245 2.370"], "saddle 2": ["N -1.483 0.661 -2.612", "Si -0.281 0.933 -1.061", "N -1.198 -0.309 -0.194", "O -0.917 2.469 -0.935", "N 1.092 0.557 -2.080", "Si 2.698 1.150 -1.753", "O 0.869 1.117 0.282", "P 0.882 1.806 1.687", "O 2.377 2.408 1.818", "O 0.818 0.753 2.771", "O -0.133 2.916 1.718", "O 1.273 -1.867 1.752", "O -1.138 -2.684 2.705", "O -2.806 0.697 1.571", "O 1.261 -2.184 -1.115", "O -1.004 -2.302 -2.900", "O -1.555 -0.141 3.471", "H -2.466 0.813 -2.366", "H -1.277 1.301 -3.384", "H 0.918 0.388 -3.070", "H -0.638 -0.854 0.461", "H -0.704 2.886 -0.071", "H 1.324 -1.266 -1.475", "H 3.442 1.036 -3.037", "H 3.420 0.338 -0.745", "H 2.739 2.573 -1.336", "H -0.637 0.223 3.275", "H 2.561 3.118 1.181", "H -2.250 0.323 2.518", "H 1.190 -0.920 2.003", "H -0.237 -2.491 2.334", "H -0.996 -3.350 3.395", "H -1.473 -1.119 3.286", "H -2.182 0.334 0.778", "H -2.742 1.667 1.555", "H 2.060 -2.634 -1.431", "H 1.333 -1.901 0.773", "H -0.220 -2.415 -2.321", "H -0.773 -2.756 -3.723", "H -1.405 -0.304 -2.972", "H -1.742 -0.968 -0.750"], "intermediate 2": ["N 1.176 0.513 0.050", "Si -0.422 0.071 1.101", "N -2.093 -0.358 2.022", "O -0.884 1.654 1.171", "N 0.522 -0.728 2.319", "Si 2.030 -0.247 3.068", "O -0.949 -0.889 -0.160", "P -1.378 -0.744 -1.693", "O -2.811 -0.316 -1.785", "O -0.361 0.155 -2.373", "O -1.260 -2.233 -2.220", "O 2.065 -0.868 -3.066", "O 0.555 3.501 -0.143", "O 1.140 -3.164 -1.850", "O -3.137 2.169 -0.610", "O -0.946 2.839 -2.310", "O 1.531 -3.131 0.887", "H 0.854 0.713 -0.910", "H 1.719 1.325 0.356", "H -0.045 -1.239 3.000", "H -2.233 -1.365 2.158", "H -0.318 2.359 0.757", "H -2.488 2.083 0.115", "H 2.297 -1.204 4.164", "H 3.125 -0.294 2.071", "H 1.974 1.132 3.618", "H 1.128 -2.365 1.352", "H 0.059 3.361 -0.995", "H -0.335 -2.640 -2.087", "H 1.196 -0.443 -2.850", "H 1.635 -2.399 -2.231", "H 0.358 4.412 0.122", "H 1.123 -3.910 1.294", "H -2.896 -0.029 1.475", "H 1.297 -3.131 -0.876", "H -3.123 1.277 -1.034", "H 2.725 -0.344 -2.587", "H -1.791 2.778 -1.812", "H -0.691 1.890 -2.411", "H 1.823 -0.276 -0.041", "H -2.169 0.084 2.944"], "saddle 3": ["N -0.940 1.779 -1.932", "Si 0.507 0.586 -1.430", "N 1.683 -0.751 -0.614", "O 1.720 1.422 -2.205", "N -0.020 -0.581 -2.616", "Si 0.871 -1.214 -3.946", "O 1.921 0.705 2.002", "P 0.520 1.125 1.665", "O 0.346 1.292 0.100", "O -0.594 0.216 2.155", "O 0.317 2.602 2.206", "O -0.797 -3.309 -0.143", "O 2.758 -1.807 2.530", "O -2.062 3.572 1.614", "O -3.115 1.201 2.411", "O 0.065 -2.473 2.294", "O -1.665 -0.648 -0.284", "H -1.835 1.413 -1.592", "H -0.830 2.714 -1.526", "H 2.305 -0.357 0.102", "H 2.268 -1.218 -1.312", "H 2.341 1.918 -1.654", "H -3.644 0.746 1.739", "H 2.231 -1.612 -3.495", "H 0.160 -2.405 -4.475", "H 1.056 -0.260 -5.076", "H -1.022 1.888 -2.946", "H -1.025 -0.738 -2.669", "H 1.142 -1.490 -0.151", "H -1.429 -1.601 -0.338", "H -0.403 -3.083 0.740", "H 3.088 -1.845 3.440", "H -0.228 -1.531 2.277", "H -2.350 4.293 2.194", "H -0.041 -3.473 -0.726", "H -2.214 0.792 2.347", "H -0.580 3.012 1.993", "H 1.040 -2.397 2.401", "H -2.592 2.780 1.892", "H 2.483 -0.864 2.391", "H -1.437 -0.399 0.636"], "intermediate 3": ["N -1.116 1.699 -1.296", "Si 0.185 0.248 -1.125", "N 1.452 -1.172 -0.641", "O 1.324 0.990 -2.169", "N -0.523 -0.691 -2.461", "Si 0.048 -0.807 -4.070", "O 2.244 1.007 2.369", "P 0.845 1.151 1.846", "O 0.810 1.148 0.286", "O -0.157 0.101 2.343", "O 0.328 2.601 2.273", "O -1.184 -3.152 0.252", "O 3.954 -0.055 0.553", "O -2.160 2.802 1.323", "O -2.703 0.775 3.046", "O 0.385 -2.583 2.422", "O -1.097 -0.544 0.027", "H -1.909 1.418 -1.877", "H -1.496 2.047 -0.403", "H 2.363 -0.790 -0.340", "H 1.625 -1.780 -1.444", "H 1.997 1.511 -1.712", "H -3.269 0.058 2.721", "H 1.444 -1.318 -4.164", "H -0.827 -1.772 -4.794", "H 0.017 0.465 -4.848", "H -0.681 2.499 -1.763", "H -1.408 -1.162 -2.290", "H 1.131 -1.780 0.118", "H -1.192 -1.547 -0.020", "H -0.572 -3.102 1.031", "H 3.375 0.380 1.231", "H 0.277 -1.600 2.439", "H -2.687 3.605 1.447", "H -0.690 -3.627 -0.434", "H -1.778 0.472 2.869", "H -0.595 2.791 1.936", "H 1.340 -2.734 2.356", "H -2.549 2.118 1.926", "H 4.338 0.676 0.047", "H -0.889 -0.345 0.993"], "saddle 4": ["N 2.292 0.702 1.230", "Si 1.253 -0.483 0.032", "N 1.219 0.962 -1.259", "O 2.719 -1.058 -0.683", "N 0.200 -1.538 -0.997", "Si 0.817 -2.500 -2.293", "O -0.231 -0.828 2.998", "P -1.063 0.050 2.034", "O -0.184 0.284 0.774", "O -1.589 1.329 2.594", "O -2.321 -0.823 1.561", "O -1.236 3.365 0.721", "O 1.482 3.421 0.521", "O -1.446 -3.128 0.644", "O -3.311 -0.061 -0.957", "O -1.551 1.903 -1.645", "O 1.386 -1.681 1.438", "H 2.039 1.700 1.132", "H 3.296 0.626 1.048", "H 0.247 1.212 -1.506", "H 1.652 1.838 -0.946", "H 3.239 -1.643 -0.118", "H -0.702 -1.110 -1.213", "H 1.685 -3.596 -1.796", "H -0.350 -3.128 -2.976", "H 1.571 -1.757 -3.342", "H 2.158 0.465 2.216", "H -0.806 -2.679 0.022", "H 1.696 0.687 -2.121", "H 0.621 -1.366 2.308", "H -1.405 2.896 -0.129", "H 1.841 4.207 0.959", "H -1.872 2.354 -2.440", "H -2.085 -3.580 0.072", "H -1.392 2.680 1.412", "H -4.228 0.245 -0.886", "H -3.049 -0.297 -0.040", "H -2.224 1.205 -1.444", "H -2.062 -1.752 1.257", "H 0.497 3.474 0.635", "H 1.198 -2.599 1.185"], "intermediate 4": ["N 2.327 0.672 1.231", "Si 1.285 -0.527 0.049", "N 1.231 0.951 -1.233", "O 2.744 -1.053 -0.737", "N 0.190 -1.533 -1.003", "Si 0.783 -2.474 -2.325", "O -0.231 -0.713 3.084", "P -1.074 0.100 2.020", "O -0.169 0.290 0.793", "O -1.623 1.364 2.575", "O -2.289 -0.838 1.599", "O -1.253 3.392 0.673", "O 1.477 3.404 0.585", "O -1.431 -3.095 0.638", "O -3.277 -0.136 -0.976", "O -1.554 1.874 -1.652", "O 1.415 -1.689 1.388", "H 2.053 1.666 1.165", "H 3.326 0.618 1.016", "H 0.259 1.200 -1.475", "H 1.664 1.824 -0.915", "H 3.230 -1.712 -0.224", "H -0.693 -1.067 -1.218", "H 1.664 -3.572 -1.855", "H -0.392 -3.099 -2.996", "H 1.515 -1.718 -3.380", "H 2.227 0.403 2.213", "H -0.800 -2.644 0.002", "H 1.705 0.685 -2.099", "H 0.486 -1.239 2.578", "H -1.415 2.902 -0.166", "H 1.822 4.193 1.028", "H -1.872 2.306 -2.458", "H -2.093 -3.531 0.080", "H -1.426 2.727 1.378", "H -4.205 0.141 -0.937", "H -3.037 -0.354 -0.051", "H -2.213 1.162 -1.452", "H -2.010 -1.763 1.273", "H 0.489 3.469 0.652", "H 1.164 -2.588 1.133"], "saddle 5": ["N 2.325 0.654 1.257", "Si 1.268 -0.525 0.074", "N 1.219 0.939 -1.219", "O 2.724 -1.058 -0.719", "N 0.158 -1.540 -1.015", "Si 0.837 -2.507 -2.299", "O -0.222 -0.645 3.129", "P -1.108 0.082 2.016", "O -0.167 0.287 0.802", "O -1.640 1.375 2.546", "O -2.240 -0.899 1.607", "O -1.243 3.357 0.642", "O 1.482 3.377 0.548", "O -1.453 -2.891 0.486", "O -3.356 -0.124 -0.816", "O -1.587 1.784 -1.653", "O 1.377 -1.709 1.382", "H 2.072 1.653 1.177", "H 3.326 0.578 1.060", "H 0.248 1.170 -1.486", "H 1.619 1.820 -0.879", "H 3.213 -1.712 -0.204", "H -0.621 -0.975 -1.366", "H 1.692 -3.581 -1.743", "H -0.302 -3.158 -3.006", "H 1.596 -1.745 -3.323", "H 2.199 0.397 2.239", "H -0.744 -2.409 -0.179", "H 1.726 0.692 -2.072", "H 0.459 -1.215 2.649", "H -1.410 2.862 -0.193", "H 1.832 4.204 0.909", "H -1.932 2.190 -2.461", "H -2.163 -3.252 -0.071", "H -1.415 2.694 1.352", "H -4.243 0.238 -0.673", "H -3.036 -0.381 0.081", "H -2.256 1.101 -1.391", "H -1.878 -1.962 1.068", "H 0.494 3.447 0.617", "H 1.150 -2.614 1.127"], "intermediate 5": ["N 2.204 0.366 1.418", "Si 1.114 -0.731 0.211", "N -0.012 -1.677 -1.052", "O 2.500 -1.367 -0.608", "N 1.128 0.786 -1.043", "Si 2.337 0.778 -2.370", "O -0.596 -0.986 3.171", "P -1.393 -0.242 1.986", "O -0.305 0.029 0.890", "O -1.912 1.065 2.515", "O -2.451 -1.185 1.439", "O -1.541 3.022 0.611", "O 1.164 3.057 0.832", "O -1.722 -3.594 0.459", "O -3.261 -0.635 -1.065", "O -1.631 1.434 -1.718", "O 1.025 -2.006 1.392", "H 1.915 1.356 1.432", "H 3.205 0.356 1.197", "H -0.511 -2.450 -0.580", "H -0.743 -1.099 -1.477", "H 3.288 -1.536 -0.075", "H 1.248 1.655 -0.488", "H 2.136 -0.408 -3.222", "H 2.057 1.996 -3.172", "H 3.696 0.880 -1.810", "H 2.115 0.017 2.375", "H 0.171 0.923 -1.423", "H 0.526 -2.093 -1.817", "H 0.089 -1.575 2.750", "H -1.625 2.519 -0.230", "H 1.531 3.909 0.553", "H -1.913 1.810 -2.565", "H -2.033 -2.744 0.867", "H -1.721 2.350 1.315", "H -4.194 -0.377 -1.026", "H -3.006 -0.836 -0.123", "H -2.268 0.696 -1.526", "H -2.466 -3.896 -0.083", "H 0.176 3.145 0.760", "H 1.677 -2.713 1.300"], "saddle 6": ["N 1.623 1.498 -0.413", "Si -0.015 0.477 -0.584", "N -1.523 -0.606 -1.089", "O -0.598 1.564 -1.708", "N 1.023 -0.634 -3.199", "Si 0.706 0.426 -4.526", "O 0.691 -0.533 2.453", "P -0.665 0.337 2.366", "O -0.617 0.974 0.910", "O -0.581 1.427 3.387", "O -1.853 -0.591 2.456", "O -3.832 -0.143 0.661", "O 2.978 1.234 2.227", "O -1.539 -3.243 2.050", "O -0.368 -3.234 -0.384", "O 1.300 3.331 2.949", "O 0.928 -0.867 -0.239", "H 1.465 2.510 -0.376", "H 2.257 1.331 -1.201", "H -1.394 -1.613 -0.928", "H -1.727 -0.494 -2.085", "H -0.098 2.369 -1.897", "H 1.988 -0.744 -2.890", "H -0.762 0.506 -4.716", "H 1.301 0.003 -5.828", "H 1.264 1.761 -4.204", "H 2.152 1.267 0.448", "H 0.570 -1.548 -3.195", "H -2.383 -0.332 -0.576", "H 0.552 -1.769 -0.383", "H -4.129 0.774 0.751", "H 2.506 2.053 2.509", "H 1.489 3.769 3.792", "H -0.994 -3.576 2.778", "H -3.171 -0.270 1.388", "H -0.014 -4.093 -0.655", "H -0.750 -3.351 0.526", "H 0.578 2.679 3.151", "H -1.637 -2.269 2.226", "H 2.352 0.529 2.478", "H 0.929 -0.907 1.567"], "the products' complex": ["N -1.680 -2.426 -0.749", "Si -0.519 -1.965 0.743", "N 0.645 -1.514 2.198", "O -1.582 -2.587 1.852", "N 1.840 0.930 -1.471", "Si 1.684 -0.180 -2.802", "O -0.743 2.056 -0.197", "P -1.270 1.021 0.770", "O -0.642 -0.365 0.301", "O -0.696 1.271 2.230", "O -2.759 0.894 0.896", "O -4.166 -1.033 -0.309", "O -1.507 1.703 -2.807", "O 2.818 -0.056 0.920", "O 1.203 3.845 0.344", "O 1.786 2.037 2.350", "O 0.741 -2.839 0.114", "H -1.305 -2.080 -1.639", "H -2.621 -1.992 -0.644", "H 1.503 -1.057 1.843", "H 0.933 -2.336 2.736", "H -2.431 -2.942 1.553", "H 0.959 1.308 -1.102", "H 2.993 -0.851 -3.001", "H 1.303 0.457 -4.092", "H 0.656 -1.185 -2.457", "H -1.827 -3.434 -0.867", "H 2.475 1.714 -1.634", "H 0.206 -0.862 2.855", "H -3.685 -0.301 0.163", "H -4.709 -1.458 0.372", "H -0.816 2.109 -3.348", "H 0.280 1.556 2.285", "H 3.766 -0.242 0.843", "H 2.516 0.236 0.008", "H 0.799 4.665 0.664", "H 0.443 3.245 0.129", "H 1.726 2.767 1.688", "H 2.266 1.311 1.882", "H -1.216 1.850 -1.875", "H 0.634 -3.271 -0.745"], "saddle 7": ["N 1.542 0.129 -0.553", "Si 0.038 -0.094 0.680", "N -1.512 -0.280 1.837", "O -0.054 1.533 0.930", "N 1.063 -1.061 1.797", "Si 2.353 -0.261 2.744", "O -0.771 -0.968 -0.451", "P -1.121 -0.975 -2.052", "O -2.621 -0.744 -2.133", "O -0.292 0.157 -2.659", "O -0.689 -2.354 -2.533", "O -3.719 0.362 -0.008", "O 1.256 3.205 -0.696", "O 1.709 -3.106 -1.865", "O -2.449 2.790 0.023", "O -0.870 2.755 -2.318", "O 2.073 -3.068 0.644", "H 1.115 0.358 -1.473", "H 2.216 0.864 -0.325", "H 0.476 -1.572 2.468", "H -1.708 -1.252 2.100", "H 0.512 2.158 0.400", "H -1.653 2.461 0.486", "H 3.084 -1.324 3.465", "H 3.236 0.440 1.790", "H 1.755 0.697 3.699", "H 1.596 -2.116 1.153", "H 0.524 3.146 -1.369", "H 0.783 -2.793 -2.140", "H -3.355 -0.083 -0.833", "H 2.332 -2.515 -2.316", "H 1.250 4.124 -0.390", "H 1.646 -3.860 1.010", "H -2.357 0.042 1.333", "H 1.908 -3.074 -0.384", "H -3.026 1.991 -0.013", "H -4.672 0.192 0.001", "H -1.524 2.790 -1.585", "H -0.708 1.781 -2.461", "H 2.076 -0.731 -0.710", "H -1.443 0.258 2.707"], "intermediate 6": ["N 2.340 1.081 -0.364", "Si 0.753 0.439 -1.210", "N 1.697 -0.996 -1.903", "O 0.583 1.798 -2.126", "N -0.833 -0.227 -2.114", "Si -2.268 0.887 -2.052", "O 0.980 -1.544 1.797", "P -0.158 -0.538 1.664", "O 0.024 0.180 0.218", "O -0.089 0.601 2.673", "O -1.523 -1.214 1.597", "O -3.732 0.389 1.617", "O 1.459 2.677 1.871", "O -1.724 -2.562 -0.687", "O 3.513 -1.035 1.183", "O -2.076 2.442 2.662", "O 0.975 -3.172 -0.381", "H 3.023 1.504 -1.002", "H 2.847 0.338 0.163", "H 1.486 -1.191 -2.890", "H 1.449 -1.885 -1.365", "H 1.193 2.542 -2.012", "H -0.643 -0.432 -3.104", "H -2.257 1.672 -3.300", "H -2.157 1.740 -0.859", "H -3.467 0.026 -1.981", "H 2.090 1.797 0.350", "H -1.117 -1.138 -1.689", "H 2.718 -0.907 -1.845", "H 0.012 -3.196 -0.573", "H -3.319 1.200 1.982", "H 0.883 1.935 2.196", "H -2.255 2.675 3.585", "H -2.584 -2.987 -0.813", "H -2.965 -0.235 1.582", "H 3.799 -1.775 0.626", "H 2.580 -1.263 1.457", "H -1.344 1.769 2.703", "H -1.753 -2.105 0.203", "H 0.843 3.394 1.659", "H 1.016 -2.685 0.483"], "saddle 8": ["N 2.254 1.022 -0.967", "Si 0.511 0.291 -1.278", "N 1.208 -1.274 -1.799", "O 0.112 1.469 -2.368", "N -1.302 -0.417 -1.543", "Si -2.635 0.806 -1.574", "O 0.904 -1.293 1.983", "P -0.280 -0.383 1.631", "O 0.197 0.467 0.333", "O -0.592 0.652 2.687", "O -1.497 -1.195 1.176", "O -3.939 -0.367 1.986", "O 1.687 3.615 0.178", "O -1.306 -3.692 0.243", "O 3.369 -0.404 1.299", "O -0.383 3.207 1.920", "O 1.246 -2.981 0.062", "H 2.858 1.082 -1.793", "H 2.764 0.481 -0.240", "H 0.694 -1.744 -2.549", "H 1.231 -2.185 -0.826", "H 0.744 2.176 -2.560", "H -1.372 -1.005 -2.382", "H -2.331 1.841 -0.572", "H -3.879 0.087 -1.224", "H -2.728 1.347 -2.942", "H 2.151 1.984 -0.585", "H -1.481 -1.036 -0.729", "H 2.181 -1.218 -2.113", "H 0.345 -3.419 0.048", "H -3.811 0.527 2.334", "H 0.936 3.472 0.808", "H -0.297 3.730 2.730", "H -1.507 -4.346 0.929", "H -3.034 -0.649 1.691", "H 2.484 -0.729 1.609", "H 3.877 -1.207 1.109", "H -0.458 2.259 2.224", "H -1.444 -2.801 0.669", "H 1.336 4.215 -0.496", "H 1.186 -2.385 0.892"], "intermediate 7": ["N -1.089 -1.877 -0.686", "Si 0.142 -1.082 0.235", "N -0.650 -1.799 1.881", "O 1.639 -1.664 0.599", "N 0.911 -0.326 -1.399", "Si 2.225 -1.236 -2.215", "O -0.249 0.444 0.807", "P 0.483 1.830 1.100", "O 1.244 1.752 2.392", "O -0.741 2.819 1.318", "O 1.283 2.207 -0.128", "O -2.353 2.854 -0.747", "O -1.089 0.681 -3.328", "O 2.427 -2.411 3.076", "O -2.980 0.189 -1.274", "O -0.064 3.062 -2.298", "O 0.874 -0.362 3.971", "H -0.941 -2.067 -1.675", "H -1.607 -2.650 -0.272", "H 1.271 0.607 -1.112", "H -0.549 -2.815 1.980", "H 1.932 -1.699 3.550", "H -2.625 1.921 -0.903", "H 2.290 -0.740 -3.610", "H 1.884 -2.672 -2.216", "H 3.499 -0.960 -1.526", "H 0.164 -0.088 -2.082", "H -0.743 1.569 -3.093", "H 2.065 -3.242 3.419", "H -1.391 2.847 0.541", "H 1.872 -2.022 1.492", "H -1.852 0.551 -2.727", "H 0.686 -0.076 4.876", "H -1.653 -1.596 1.937", "H 1.013 0.468 3.434", "H -3.863 -0.176 -1.434", "H -1.655 3.025 -1.420", "H 0.325 3.861 -2.682", "H 0.501 2.812 -1.518", "H -2.415 -0.570 -0.977", "H -0.222 -1.368 2.716"], "held point 1": ["N -0.497 -2.569 -0.631", "Si 0.479 -1.223 -0.425", "N 0.612 -0.505 -2.098", "O 1.972 -1.543 0.086", "N 0.124 -2.502 2.725", "Si -1.398 -1.959 3.320", "O -0.199 0.034 0.395", "P 0.344 1.533 0.734", "O 0.823 1.544 2.151", "O -0.965 2.405 0.620", "O 1.338 1.882 -0.346", "O -1.753 2.762 -1.826", "O 3.820 0.795 -0.816", "O -3.060 -0.290 0.006", "O -2.127 0.107 -2.538", "O 0.833 3.188 -2.648", "O 2.617 -0.484 2.424", "H -1.333 -2.528 -1.212", "H -0.608 -3.219 0.144", "H 0.962 -1.957 2.923", "H -0.348 -0.304 -2.465", "H 2.276 -1.174 0.971", "H -1.942 1.862 -2.181", "H -1.651 -2.219 4.768", "H -2.477 -2.646 2.566", "H -1.484 -0.495 3.111", "H 0.341 -3.498 2.744", "H 3.633 -0.147 -0.677", "H -3.616 0.450 0.294", "H -1.304 2.542 -0.335", "H -2.179 -0.096 0.378", "H 2.956 1.224 -0.615", "H 2.023 0.312 2.426", "H 1.097 -1.101 -2.779", "H 3.520 -0.130 2.439", "H -2.602 -0.112 -1.698", "H -0.891 3.013 -2.239", "H 1.164 4.096 -2.585", "H 1.084 2.756 -1.792", "H -2.691 -0.205 -3.261", "H 1.107 0.398 -2.057"], "intermediate 8": ["N -0.873 -1.385 1.092", "Si -0.678 0.517 0.817", "N -0.416 2.444 0.592", "O -1.292 0.741 2.387", "N 1.156 0.390 1.362", "Si 1.585 0.779 3.068", "O -1.676 1.541 -2.455", "P -1.622 0.360 -1.527", "O -0.155 0.203 -0.884", "O -2.235 0.653 -0.075", "O -2.155 -0.937 -2.089", "O -3.370 -2.442 -0.147", "O 2.384 -2.174 0.838", "O -0.684 -3.198 -2.430", "O 1.575 -1.750 -1.713", "O 2.689 1.921 -0.565", "O 0.664 2.904 -2.212", "H -0.731 -1.655 2.069", "H -1.819 -1.711 0.830", "H 0.119 2.895 1.340", "H 0.045 2.692 -0.297", "H -1.761 1.565 2.574", "H 1.725 0.975 0.708", "H 3.063 0.726 3.143", "H 1.112 2.143 3.376", "H 0.992 -0.247 3.944", "H -0.219 -1.937 0.529", "H 1.527 -0.568 1.175", "H -1.326 2.915 0.577", "H -0.204 2.458 -2.400", "H -4.181 -1.992 0.129", "H 1.923 -2.939 1.213", "H 2.033 2.249 -1.221", "H -1.235 -2.379 -2.340", "H -3.028 -1.906 -0.904", "H 1.032 -0.969 -1.456", "H 0.890 -2.387 -2.022", "H 3.228 1.280 -1.051", "H -0.758 -3.450 -3.362", "H 2.113 -2.149 -0.118", "H 0.562 3.825 -2.493"], "saddle 9": ["N -0.994 -1.625 1.263", "Si -0.998 0.312 1.093", "N -0.961 2.206 0.597", "O -1.706 0.584 2.581", "N 0.725 0.361 1.487", "Si 1.301 0.547 3.119", "O -2.452 1.061 -2.320", "P -1.926 -0.016 -1.432", "O -0.412 -0.060 -1.155", "O -2.413 0.147 0.077", "O -2.460 -1.398 -1.970", "O 1.383 1.595 -2.261", "O 2.348 -1.920 0.775", "O -1.216 -3.604 -1.349", "O 1.103 -2.286 -1.662", "O 2.747 2.179 0.039", "O -0.842 3.305 -2.646", "H -0.560 -1.921 2.142", "H -1.936 -2.026 1.245", "H -0.492 2.759 1.320", "H -0.475 2.403 -0.284", "H -2.650 0.391 2.664", "H 1.293 0.938 0.854", "H 2.784 0.545 3.075", "H 0.869 1.804 3.787", "H 0.839 -0.598 3.942", "H -0.463 -2.078 0.513", "H 1.758 -1.162 1.017", "H -1.906 2.589 0.497", "H -1.476 2.561 -2.532", "H 0.735 0.927 -1.916", "H 2.137 -2.612 1.420", "H 2.356 1.965 -0.841", "H -1.993 -2.250 -1.676", "H 1.822 1.177 -3.016", "H 0.582 -1.453 -1.582", "H -0.284 -3.282 -1.493", "H 3.555 1.647 0.088", "H -1.373 -4.277 -2.029", "H 1.625 -2.290 -0.826", "H 0.025 2.853 -2.600"], "saddle 10": ["N -1.092 -1.663 1.222", "Si -0.953 0.276 0.927", "N -0.903 2.214 0.577", "O -1.554 0.564 2.499", "N 0.798 0.260 1.407", "Si 1.306 0.546 3.055", "O -2.450 1.058 -2.285", "P -2.117 -0.065 -1.343", "O -0.566 -0.025 -0.867", "O -2.596 0.224 0.153", "O -2.511 -1.441 -1.814", "O 1.333 1.472 -2.178", "O 2.116 -1.865 0.594", "O -1.069 -3.671 -1.528", "O 1.041 -2.053 -1.561", "O 2.822 2.190 0.016", "O -0.838 3.246 -2.568", "H -0.652 -1.937 2.104", "H -2.072 -1.951 1.285", "H -0.370 2.714 1.293", "H -0.509 2.479 -0.332", "H -2.517 0.539 2.576", "H 1.360 0.865 0.793", "H 2.792 0.513 3.068", "H 0.883 1.858 3.607", "H 0.809 -0.539 3.933", "H -0.666 -2.236 0.489", "H 1.567 -1.042 0.976", "H -1.850 2.601 0.600", "H -1.472 2.495 -2.463", "H 0.657 0.891 -1.754", "H 1.929 -2.628 1.168", "H 2.387 1.929 -0.830", "H -1.659 -2.874 -1.644", "H 1.718 0.946 -2.895", "H 0.460 -1.254 -1.434", "H 0.376 -2.800 -1.588", "H 3.626 1.652 0.058", "H -1.229 -4.229 -2.304", "H 1.635 -2.051 -0.445", "H 0.028 2.792 -2.568"]}, "notes_on_the_results": {"doubts": ["Another path's highest level is nearly as low, and its barrier differs by over 10 kJ/mol. Which of the two is taken is uncertain."]}, "run_times": ["search by a learned potential (OrbMol-v2) plus a model of solvation (41 atoms): 1,513 s on 32 vCPUs (Intel Xeon).", "convergence of saddles, with the descents to their ends, by B3LYP-D4 in C-PCM water, in PySCF, 14 runs (41 atoms): 908 to 2,488 s each on 16 vCPUs (AMD EPYC, Intel Xeon).", "relaxation of the lowest candidates by B3LYP-D4 in C-PCM water, in PySCF, 14 runs (41 atoms): 86 to 1,465 s each on 16 vCPUs (AMD EPYC, Intel Xeon).", "vibrations by B3LYP-D4 in C-PCM water, in PySCF, 42 runs (41 atoms): 954 to 2,081 s each on 32 vCPUs (AMD EPYC, Intel Xeon).", "def2-TZVPD single points in PySCF, in four functionals in SMD water, and in ωB97M-V also in C-PCM and a vacuum, 25 runs (41 atoms): 810 to 2,324 s each on 16 vCPUs (AMD EPYC, Intel Xeon).", "search by a learned potential (OrbMol-v2) plus a model of solvation, 7 runs (15 to 26 atoms): 66 to 1,265 s each on 16 vCPUs (AMD EPYC, Intel Xeon).", "relaxation of the lowest candidates by B3LYP-D4 in C-PCM water, in PySCF, 3 runs (7 to 15 atoms): 19 to 186 s each on 4 vCPUs (AMD EPYC).", "vibrations by B3LYP-D4 in C-PCM water, in PySCF, 6 runs (15 to 26 atoms): 123 to 778 s each on 16 vCPUs (AMD EPYC, Intel Xeon).", "relaxation of the lowest candidates by B3LYP-D4 in C-PCM water, in PySCF, 5 runs (16 to 26 atoms): 153 to 778 s each on 8 vCPUs (AMD EPYC, Intel Xeon).", "def2-TZVPD single points in PySCF, in four functionals in SMD water, and in ωB97M-V also in C-PCM and a vacuum, 8 runs (7 to 26 atoms): 45 to 909 s each on 4 vCPUs (AMD EPYC, Intel Xeon).", "search by a learned potential (OrbMol-v2) plus a model of solvation, 2 runs (7 to 8 atoms): 22 to 161 s each on 4 vCPUs (AMD EPYC).", "vibrations by B3LYP-D4 in C-PCM water, in PySCF, 2 runs (7 to 8 atoms): 32 to 79 s each on 4 vCPUs (AMD EPYC)."]}